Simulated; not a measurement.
{"series": "Quadrupole couplings: added H atoms in amorphous In–Ga–Zn oxides with In:Ga = 1:1", "what_changes": "Zn's share of the cations, and the rate of cooling where the members' names differ in it", "about": "These values are gathered from the members' own records, and the series may have further members that aren't given here. A pair of members is compared in the methods that have both. The methods disagree on it if two put it in opposite orders, each by more than any stated margin, and it's otherwise too close to tell if one is within that margin. Signs are counted likewise. A percentage is null where the mean size is within the margin. Agreement between methods doesn't show that they're right.", "quantities": [{"quantity": "the mean over a film of the size of ²H's C_Q at a hydroxyl's H at charge +1, in MHz", "methods_and_checks": ["Plane-wave PAW DFT in VASP 6.6.1, with the potentials In_d, Ga_d_GW, Zn, O and H, at 450 eV, in a periodic amorphous cell of about 72 metal atoms, made self-consistent at the one k-point (¼, ¼, ¼). Each run begins with a rough one in PBEsol, which in a charged cell gives a BRMIX warning, as it starts from neutral atoms. Every run is a single point at a structure that r²SCAN relaxed in our DFT code, in a cell that a learned potential had quenched. A defect's structure is a minimum from a search about one site. It needn't be the lowest there, nor its charge the stable one. The cell has one defect for about 100 O, and a uniform background cancels any charge. Its O are matched to the perfect film's by the least movement, which also names any vacant site, and a distance from the defect is from the nearest of that site and its H. r²SCAN and LAK are meta-GGAs, and HSE06 is a screened hybrid. A quadrupole coupling, as NMR sees it, is C_Q = eQV_zz/h, where V_zz is the largest principal value in size of the electric field gradient at the nucleus, with the atoms at rest and no spin. η is that tensor's asymmetry, from 0 to 1, and near 1 the sign of C_Q means little. Q is 2.85783 for ²H, −25.58 for ¹⁷O, 772 for ¹¹⁵In, 107 for ⁷¹Ga and 122 for ⁶⁷Zn, in mb (Pyykkö, Mol. Phys. 116, 1328, 2018), the last good to 8%. The cores are frozen, so their polarisation is left out. The atoms described are any H, any hydroxyl's O, the nearest metal to any H on metal and, where electrons are trapped, the nearby metal or pair of metals whose spheres gain most s electrons in r²SCAN. Beside an H, those must also match the metals that hold the electrons in our DFT code. If that leaves no O or no metal, the most changed one is added, which is that within 4 Å whose 1s level the defect moves most, up or down. In, Ga and Zn count as bonded to O within 2.65, 2.35 and 2.5 Å, and to H within 2.45, 2.2 and 2.25, and H to O within 1.3. Against PySCF's r²SCAN with all electrons in 11 small molecules, the gradients at In, Ga and Zn were on average 10 to 12% too small with the usual potentials, and 2 to 4% with semicore ones, which free the next s and p shells. With either they were about 4% too small at O, and 3% too large at H. In four cells of amorphous InGaZnO₄, semicore potentials raised In's by 10%, Ga's by 9% and Zn's by 4%. No value here is corrected for that. In five defects' cells with the usual potentials, a cutoff of 600 eV or four k-points moved an element's in r²SCAN by under 1% on average. No larger cell was tried, and no second code has repeated a film. Against seven measured couplings of Zn, Ga and O in crystalline oxides and hydroxides, r²SCAN's median miss was 20%, which misses our bar of 15%, LAK's 20% and HSE06's 18%. r²SCAN's were 20 to 26% too small at three Ga, 43% at the one Zn, and up to 17% too large at three O. With semicore potentials, which we tried afterwards, its median miss was 18%. We found none at In or H, or in a film. Sites with no such form, which can be most of them, give no value. Two sites that lead to one form count once, and a quantity is over those that have it in all its methods. The methods share their atoms, so they can agree on a difference that is only the sample's scatter."], "members": [{"member": "In:Ga:Zn = 1:1:0, cooled at 10 K/ps", "note": "Over 32 values, with a standard error of about 0.010. In 3, the form lies over another that a wider search found at its site. In 9, the form leaves a lasting rearrangement of the film.", "r²SCAN": 0.222, "LAK": 0.22, "HSE06": 0.223}, {"member": "In:Ga:Zn = 2:2:1, cooled at 10 K/ps", "note": "Over 33 values, with a standard error of about 0.007. In 10, the form leaves a lasting rearrangement of the film. In 3, the form lies over another that a wider search found at its site.", "r²SCAN": 0.232, "LAK": 0.231, "HSE06": 0.233}, {"member": "In:Ga:Zn = 1:1:1, cooled at 10 K/ps", "note": "Over 66 values, with a standard error of about 0.005. In 13, the form lies over another that a wider search found at its site. In 21, the form leaves a lasting rearrangement of the film. In 1, the form relaxes to another structure in HSE06.", "r²SCAN": 0.24, "LAK": 0.238, "HSE06": 0.241}, {"member": "In:Ga:Zn = 1:1:2, cooled at 30 K/ps", "note": "Over 34 values, with a standard error of about 0.008. In 3, the form lies over another that a wider search found at its site. In 7, the form leaves a lasting rearrangement of the film.", "r²SCAN": 0.237, "LAK": 0.236, "HSE06": 0.238}, {"member": "In:Ga:Zn = 1:1:4, cooled at 10 K/ps", "note": "Over 23 values, with a standard error of about 0.008. In 12, the form leaves a lasting rearrangement of the film. In 1, the form lies over another that a wider search found at its site.", "r²SCAN": 0.225, "LAK": 0.224, "HSE06": 0.226}], "agreement": {"margin": 0.014, "all methods": {"on_each_member's_sign": {"agree": 5, "disagree": 0}, "on_each_pair's_order": {"agree": 2, "disagree": 0, "too_close_to_tell": 8}}, "LAK against r²SCAN": {"on_each_member's_sign": {"agree": 5, "disagree": 0}, "on_each_pair's_order": {"agree": 2, "disagree": 0, "too_close_to_tell": 8}, "mean_difference": -0.0014, "mean_absolute_difference_as_percent_of_the_mean_size": 0.6, "mean_absolute_difference_in_changes_between_members_as_percent_of_their_mean_size": null}, "HSE06 against r²SCAN": {"on_each_member's_sign": {"agree": 5, "disagree": 0}, "on_each_pair's_order": {"agree": 3, "disagree": 0, "too_close_to_tell": 7}, "mean_difference": 0.001, "mean_absolute_difference_as_percent_of_the_mean_size": 0.4, "mean_absolute_difference_in_changes_between_members_as_percent_of_their_mean_size": null}}}, {"quantity": "the mean over a film of the size of ²H's C_Q at a hydroxyl's H at charge −1 (with two electrons trapped on metals), in MHz", "methods_and_checks": ["Plane-wave PAW DFT in VASP 6.6.1, with the potentials In_d, Ga_d_GW, Zn, O and H, at 450 eV, in a periodic amorphous cell of about 72 metal atoms, made self-consistent at the one k-point (¼, ¼, ¼). Each run begins with a rough one in PBEsol, which in a charged cell gives a BRMIX warning, as it starts from neutral atoms. Every run is a single point at a structure that r²SCAN relaxed in our DFT code, in a cell that a learned potential had quenched. A defect's structure is a minimum from a search about one site. It needn't be the lowest there, nor its charge the stable one. The cell has one defect for about 100 O, and a uniform background cancels any charge. Its O are matched to the perfect film's by the least movement, which also names any vacant site, and a distance from the defect is from the nearest of that site and its H. r²SCAN and LAK are meta-GGAs, and HSE06 is a screened hybrid. A quadrupole coupling, as NMR sees it, is C_Q = eQV_zz/h, where V_zz is the largest principal value in size of the electric field gradient at the nucleus, with the atoms at rest and no spin. η is that tensor's asymmetry, from 0 to 1, and near 1 the sign of C_Q means little. Q is 2.85783 for ²H, −25.58 for ¹⁷O, 772 for ¹¹⁵In, 107 for ⁷¹Ga and 122 for ⁶⁷Zn, in mb (Pyykkö, Mol. Phys. 116, 1328, 2018), the last good to 8%. The cores are frozen, so their polarisation is left out. The atoms described are any H, any hydroxyl's O, the nearest metal to any H on metal and, where electrons are trapped, the nearby metal or pair of metals whose spheres gain most s electrons in r²SCAN. Beside an H, those must also match the metals that hold the electrons in our DFT code. If that leaves no O or no metal, the most changed one is added, which is that within 4 Å whose 1s level the defect moves most, up or down. In, Ga and Zn count as bonded to O within 2.65, 2.35 and 2.5 Å, and to H within 2.45, 2.2 and 2.25, and H to O within 1.3. Against PySCF's r²SCAN with all electrons in 11 small molecules, the gradients at In, Ga and Zn were on average 10 to 12% too small with the usual potentials, and 2 to 4% with semicore ones, which free the next s and p shells. With either they were about 4% too small at O, and 3% too large at H. In four cells of amorphous InGaZnO₄, semicore potentials raised In's by 10%, Ga's by 9% and Zn's by 4%. No value here is corrected for that. In five defects' cells with the usual potentials, a cutoff of 600 eV or four k-points moved an element's in r²SCAN by under 1% on average. No larger cell was tried, and no second code has repeated a film. Against seven measured couplings of Zn, Ga and O in crystalline oxides and hydroxides, r²SCAN's median miss was 20%, which misses our bar of 15%, LAK's 20% and HSE06's 18%. r²SCAN's were 20 to 26% too small at three Ga, 43% at the one Zn, and up to 17% too large at three O. With semicore potentials, which we tried afterwards, its median miss was 18%. We found none at In or H, or in a film. Sites with no such form, which can be most of them, give no value. Two sites that lead to one form count once, and a quantity is over those that have it in all its methods. The methods share their atoms, so they can agree on a difference that is only the sample's scatter."], "members": [{"member": "In:Ga:Zn = 1:1:0, cooled at 10 K/ps", "note": "Over 32 values, with a standard error of about 0.008. In 23, the form leaves a lasting rearrangement of the film. In 32, the form is of a sort that in HSE06 is almost never as stable as charge +1, except in Ga-rich films with no In. In 10, the form is shallow in r²SCAN, and may ionise in a larger cell. In 2, the form relaxes to another structure in HSE06. In 4, the form lies over another that a wider search found at its site.", "r²SCAN": 0.228, "LAK": 0.226, "HSE06": 0.229}, {"member": "In:Ga:Zn = 2:2:1, cooled at 10 K/ps", "note": "Over 33 values, with a standard error of about 0.008. In 10, the form is shallow in r²SCAN, and may ionise in a larger cell. In 33, the form is of a sort that in HSE06 is almost never as stable as charge +1, except in Ga-rich films with no In. In 14, the form leaves a lasting rearrangement of the film. In 7, the form lies over another that a wider search found at its site. In 4, the form relaxes to another structure in HSE06.", "r²SCAN": 0.238, "LAK": 0.236, "HSE06": 0.239}, {"member": "In:Ga:Zn = 1:1:1, cooled at 10 K/ps", "note": "Over 64 values, with a standard error of about 0.005. In 30, the form is shallow in r²SCAN, and may ionise in a larger cell. In 41, the form leaves a lasting rearrangement of the film. In 15, the form lies over another that a wider search found at its site. In 64, the form is of a sort that in HSE06 is almost never as stable as charge +1, except in Ga-rich films with no In. In 4, the form relaxes to another structure in HSE06.", "r²SCAN": 0.242, "LAK": 0.241, "HSE06": 0.243}, {"member": "In:Ga:Zn = 1:1:2, cooled at 30 K/ps", "note": "Over 33 values, with a standard error of about 0.009. In 20, the form leaves a lasting rearrangement of the film. In 33, the form is of a sort that in HSE06 is almost never as stable as charge +1, except in Ga-rich films with no In. In 1, the form relaxes to another structure in HSE06. In 17, the form is shallow in r²SCAN, and may ionise in a larger cell. In 8, the form lies over another that a wider search found at its site.", "r²SCAN": 0.235, "LAK": 0.233, "HSE06": 0.236}, {"member": "In:Ga:Zn = 1:1:4, cooled at 10 K/ps", "note": "Over 26 values, with a standard error of about 0.010. In 16, the form is shallow in r²SCAN, and may ionise in a larger cell. In 26, the form is of a sort that in HSE06 is almost never as stable as charge +1, except in Ga-rich films with no In. In 13, the form leaves a lasting rearrangement of the film. In 4, the form lies over another that a wider search found at its site. In 2, the form relaxes to another structure in HSE06.", "r²SCAN": 0.24, "LAK": 0.238, "HSE06": 0.241}], "agreement": {"margin": 0.014, "all methods": {"on_each_member's_sign": {"agree": 5, "disagree": 0}, "on_each_pair's_order": {"agree": 0, "disagree": 0}}, "LAK against r²SCAN": {"on_each_member's_sign": {"agree": 5, "disagree": 0}, "on_each_pair's_order": {"agree": 0, "disagree": 0}, "mean_difference": -0.0018, "mean_absolute_difference_as_percent_of_the_mean_size": 0.8, "mean_absolute_difference_in_changes_between_members_as_percent_of_their_mean_size": null}, "HSE06 against r²SCAN": {"on_each_member's_sign": {"agree": 5, "disagree": 0}, "on_each_pair's_order": {"agree": 0, "disagree": 0}, "mean_difference": 0.001, "mean_absolute_difference_as_percent_of_the_mean_size": 0.4, "mean_absolute_difference_in_changes_between_members_as_percent_of_their_mean_size": null}}}, {"quantity": "the mean over a film of the size of ²H's C_Q at an H on metal at charge −1, in MHz", "methods_and_checks": ["Plane-wave PAW DFT in VASP 6.6.1, with the potentials In_d, Ga_d_GW, Zn, O and H, at 450 eV, in a periodic amorphous cell of about 72 metal atoms, made self-consistent at the one k-point (¼, ¼, ¼). Each run begins with a rough one in PBEsol, which in a charged cell gives a BRMIX warning, as it starts from neutral atoms. Every run is a single point at a structure that r²SCAN relaxed in our DFT code, in a cell that a learned potential had quenched. A defect's structure is a minimum from a search about one site. It needn't be the lowest there, nor its charge the stable one. The cell has one defect for about 100 O, and a uniform background cancels any charge. Its O are matched to the perfect film's by the least movement, which also names any vacant site, and a distance from the defect is from the nearest of that site and its H. r²SCAN and LAK are meta-GGAs, and HSE06 is a screened hybrid. A quadrupole coupling, as NMR sees it, is C_Q = eQV_zz/h, where V_zz is the largest principal value in size of the electric field gradient at the nucleus, with the atoms at rest and no spin. η is that tensor's asymmetry, from 0 to 1, and near 1 the sign of C_Q means little. Q is 2.85783 for ²H, −25.58 for ¹⁷O, 772 for ¹¹⁵In, 107 for ⁷¹Ga and 122 for ⁶⁷Zn, in mb (Pyykkö, Mol. Phys. 116, 1328, 2018), the last good to 8%. The cores are frozen, so their polarisation is left out. The atoms described are any H, any hydroxyl's O, the nearest metal to any H on metal and, where electrons are trapped, the nearby metal or pair of metals whose spheres gain most s electrons in r²SCAN. Beside an H, those must also match the metals that hold the electrons in our DFT code. If that leaves no O or no metal, the most changed one is added, which is that within 4 Å whose 1s level the defect moves most, up or down. In, Ga and Zn count as bonded to O within 2.65, 2.35 and 2.5 Å, and to H within 2.45, 2.2 and 2.25, and H to O within 1.3. Against PySCF's r²SCAN with all electrons in 11 small molecules, the gradients at In, Ga and Zn were on average 10 to 12% too small with the usual potentials, and 2 to 4% with semicore ones, which free the next s and p shells. With either they were about 4% too small at O, and 3% too large at H. In four cells of amorphous InGaZnO₄, semicore potentials raised In's by 10%, Ga's by 9% and Zn's by 4%. No value here is corrected for that. In five defects' cells with the usual potentials, a cutoff of 600 eV or four k-points moved an element's in r²SCAN by under 1% on average. No larger cell was tried, and no second code has repeated a film. Against seven measured couplings of Zn, Ga and O in crystalline oxides and hydroxides, r²SCAN's median miss was 20%, which misses our bar of 15%, LAK's 20% and HSE06's 18%. r²SCAN's were 20 to 26% too small at three Ga, 43% at the one Zn, and up to 17% too large at three O. With semicore potentials, which we tried afterwards, its median miss was 18%. We found none at In or H, or in a film. Sites with no such form, which can be most of them, give no value. Two sites that lead to one form count once, and a quantity is over those that have it in all its methods. The methods share their atoms, so they can agree on a difference that is only the sample's scatter."], "members": [{"member": "In:Ga:Zn = 1:1:0, cooled at 10 K/ps", "note": "Over 32 values, with a standard error of about 0.004. In 32, the form is of a sort that usually isn't the lowest at this charge. In 10, the form leaves a lasting rearrangement of the film.", "r²SCAN": 0.069, "LAK": 0.072, "HSE06": 0.071}, {"member": "In:Ga:Zn = 2:2:1, cooled at 10 K/ps", "note": "Over 32 values, with a standard error of about 0.003. In 32, the form is of a sort that usually isn't the lowest at this charge. In 12, the form leaves a lasting rearrangement of the film. In 1, the form relaxes to another structure in HSE06."}, {"member": "In:Ga:Zn = 1:1:1, cooled at 10 K/ps", "note": "Over 66 values, with a standard error of about 0.002. In 5, the form lies over another that a wider search found at its site. In 66, the form is of a sort that usually isn't the lowest at this charge. In 22, the form leaves a lasting rearrangement of the film. In 3, the form relaxes to another structure in HSE06.", "r²SCAN": 0.062, "LAK": 0.064, "HSE06": 0.064}, {"member": "In:Ga:Zn = 1:1:2, cooled at 30 K/ps", "note": "Over 33 values, with a standard error of about 0.004. In 33, the form is of a sort that usually isn't the lowest at this charge. In 13, the form leaves a lasting rearrangement of the film. In 1, the form lies over another that a wider search found at its site.", "r²SCAN": 0.06, "LAK": 0.063, "HSE06": 0.062}, {"member": "In:Ga:Zn = 1:1:4, cooled at 10 K/ps", "note": "Over 24 values, with a standard error of about 0.003. In 24, the form is of a sort that usually isn't the lowest at this charge. In 7, the form leaves a lasting rearrangement of the film.", "LAK": 0.059, "HSE06": 0.059}]}, {"quantity": "the mean over a film of the size of ¹¹⁵In's C_Q at a metal with a share of the trapped electrons at charge −1 (with two electrons trapped on metals), in MHz", "methods_and_checks": ["Plane-wave PAW DFT in VASP 6.6.1, with the potentials In_d, Ga_d_GW, Zn, O and H, at 450 eV, in a periodic amorphous cell of about 72 metal atoms, made self-consistent at the one k-point (¼, ¼, ¼). Each run begins with a rough one in PBEsol, which in a charged cell gives a BRMIX warning, as it starts from neutral atoms. Every run is a single point at a structure that r²SCAN relaxed in our DFT code, in a cell that a learned potential had quenched. A defect's structure is a minimum from a search about one site. It needn't be the lowest there, nor its charge the stable one. The cell has one defect for about 100 O, and a uniform background cancels any charge. Its O are matched to the perfect film's by the least movement, which also names any vacant site, and a distance from the defect is from the nearest of that site and its H. r²SCAN and LAK are meta-GGAs, and HSE06 is a screened hybrid. A quadrupole coupling, as NMR sees it, is C_Q = eQV_zz/h, where V_zz is the largest principal value in size of the electric field gradient at the nucleus, with the atoms at rest and no spin. η is that tensor's asymmetry, from 0 to 1, and near 1 the sign of C_Q means little. Q is 2.85783 for ²H, −25.58 for ¹⁷O, 772 for ¹¹⁵In, 107 for ⁷¹Ga and 122 for ⁶⁷Zn, in mb (Pyykkö, Mol. Phys. 116, 1328, 2018), the last good to 8%. The cores are frozen, so their polarisation is left out. The atoms described are any H, any hydroxyl's O, the nearest metal to any H on metal and, where electrons are trapped, the nearby metal or pair of metals whose spheres gain most s electrons in r²SCAN. Beside an H, those must also match the metals that hold the electrons in our DFT code. If that leaves no O or no metal, the most changed one is added, which is that within 4 Å whose 1s level the defect moves most, up or down. In, Ga and Zn count as bonded to O within 2.65, 2.35 and 2.5 Å, and to H within 2.45, 2.2 and 2.25, and H to O within 1.3. Against PySCF's r²SCAN with all electrons in 11 small molecules, the gradients at In, Ga and Zn were on average 10 to 12% too small with the usual potentials, and 2 to 4% with semicore ones, which free the next s and p shells. With either they were about 4% too small at O, and 3% too large at H. In four cells of amorphous InGaZnO₄, semicore potentials raised In's by 10%, Ga's by 9% and Zn's by 4%. No value here is corrected for that. In five defects' cells with the usual potentials, a cutoff of 600 eV or four k-points moved an element's in r²SCAN by under 1% on average. No larger cell was tried, and no second code has repeated a film. Against seven measured couplings of Zn, Ga and O in crystalline oxides and hydroxides, r²SCAN's median miss was 20%, which misses our bar of 15%, LAK's 20% and HSE06's 18%. r²SCAN's were 20 to 26% too small at three Ga, 43% at the one Zn, and up to 17% too large at three O. With semicore potentials, which we tried afterwards, its median miss was 18%. We found none at In or H, or in a film. Sites with no such form, which can be most of them, give no value. Two sites that lead to one form count once, and a quantity is over those that have it in all its methods. The methods share their atoms, so they can agree on a difference that is only the sample's scatter."], "members": [{"member": "In:Ga:Zn = 1:1:0, cooled at 10 K/ps", "note": "Over 47 values, with a standard error of about 12. In 33, the form leaves a lasting rearrangement of the film. In 47, the form is of a sort that in HSE06 is almost never as stable as charge +1, except in Ga-rich films with no In. In 13, the form is shallow in r²SCAN, and may ionise in a larger cell. In 3, the form relaxes to another structure in HSE06. In 5, the form lies over another that a wider search found at its site.", "r²SCAN": 293.0, "LAK": 302.0, "HSE06": 311.0}, {"member": "In:Ga:Zn = 2:2:1, cooled at 10 K/ps", "note": "Over 40 values, with a standard error of about 14. In 13, the form is shallow in r²SCAN, and may ionise in a larger cell. In 40, the form is of a sort that in HSE06 is almost never as stable as charge +1, except in Ga-rich films with no In. In 15, the form leaves a lasting rearrangement of the film. In 9, the form lies over another that a wider search found at its site. In 5, the form relaxes to another structure in HSE06.", "r²SCAN": 264.0, "LAK": 273.0, "HSE06": 282.0}, {"member": "In:Ga:Zn = 1:1:1, cooled at 10 K/ps", "note": "Over 68 values, with a standard error of about 10. In 32, the form is shallow in r²SCAN, and may ionise in a larger cell. In 48, the form leaves a lasting rearrangement of the film. In 15, the form lies over another that a wider search found at its site. In 68, the form is of a sort that in HSE06 is almost never as stable as charge +1, except in Ga-rich films with no In. In 6, the form relaxes to another structure in HSE06.", "r²SCAN": 269.0, "LAK": 277.0, "HSE06": 287.0}, {"member": "In:Ga:Zn = 1:1:2, cooled at 30 K/ps", "note": "Over 29 values, with a standard error of about 18. In 18, the form leaves a lasting rearrangement of the film. In 29, the form is of a sort that in HSE06 is almost never as stable as charge +1, except in Ga-rich films with no In. In 1, the form relaxes to another structure in HSE06. In 18, the form is shallow in r²SCAN, and may ionise in a larger cell. In 7, the form lies over another that a wider search found at its site."}, {"member": "In:Ga:Zn = 1:1:4, cooled at 10 K/ps", "note": "Over 26 values, with a standard error of about 19. In 12, the form is shallow in r²SCAN, and may ionise in a larger cell. In 26, the form is of a sort that in HSE06 is almost never as stable as charge +1, except in Ga-rich films with no In. In 13, the form leaves a lasting rearrangement of the film. In 5, the form lies over another that a wider search found at its site. In 1, the form relaxes to another structure in HSE06.", "r²SCAN": 297.0, "LAK": 306.0, "HSE06": 318.0}]}, {"quantity": "the mean over a film of the size of ¹¹⁵In's C_Q at the most changed metal within 4 Å at charge +1, in MHz", "methods_and_checks": ["Plane-wave PAW DFT in VASP 6.6.1, with the potentials In_d, Ga_d_GW, Zn, O and H, at 450 eV, in a periodic amorphous cell of about 72 metal atoms, made self-consistent at the one k-point (¼, ¼, ¼). Each run begins with a rough one in PBEsol, which in a charged cell gives a BRMIX warning, as it starts from neutral atoms. Every run is a single point at a structure that r²SCAN relaxed in our DFT code, in a cell that a learned potential had quenched. A defect's structure is a minimum from a search about one site. It needn't be the lowest there, nor its charge the stable one. The cell has one defect for about 100 O, and a uniform background cancels any charge. Its O are matched to the perfect film's by the least movement, which also names any vacant site, and a distance from the defect is from the nearest of that site and its H. r²SCAN and LAK are meta-GGAs, and HSE06 is a screened hybrid. A quadrupole coupling, as NMR sees it, is C_Q = eQV_zz/h, where V_zz is the largest principal value in size of the electric field gradient at the nucleus, with the atoms at rest and no spin. η is that tensor's asymmetry, from 0 to 1, and near 1 the sign of C_Q means little. Q is 2.85783 for ²H, −25.58 for ¹⁷O, 772 for ¹¹⁵In, 107 for ⁷¹Ga and 122 for ⁶⁷Zn, in mb (Pyykkö, Mol. Phys. 116, 1328, 2018), the last good to 8%. The cores are frozen, so their polarisation is left out. The atoms described are any H, any hydroxyl's O, the nearest metal to any H on metal and, where electrons are trapped, the nearby metal or pair of metals whose spheres gain most s electrons in r²SCAN. Beside an H, those must also match the metals that hold the electrons in our DFT code. If that leaves no O or no metal, the most changed one is added, which is that within 4 Å whose 1s level the defect moves most, up or down. In, Ga and Zn count as bonded to O within 2.65, 2.35 and 2.5 Å, and to H within 2.45, 2.2 and 2.25, and H to O within 1.3. Against PySCF's r²SCAN with all electrons in 11 small molecules, the gradients at In, Ga and Zn were on average 10 to 12% too small with the usual potentials, and 2 to 4% with semicore ones, which free the next s and p shells. With either they were about 4% too small at O, and 3% too large at H. In four cells of amorphous InGaZnO₄, semicore potentials raised In's by 10%, Ga's by 9% and Zn's by 4%. No value here is corrected for that. In five defects' cells with the usual potentials, a cutoff of 600 eV or four k-points moved an element's in r²SCAN by under 1% on average. No larger cell was tried, and no second code has repeated a film. Against seven measured couplings of Zn, Ga and O in crystalline oxides and hydroxides, r²SCAN's median miss was 20%, which misses our bar of 15%, LAK's 20% and HSE06's 18%. r²SCAN's were 20 to 26% too small at three Ga, 43% at the one Zn, and up to 17% too large at three O. With semicore potentials, which we tried afterwards, its median miss was 18%. We found none at In or H, or in a film. Sites with no such form, which can be most of them, give no value. Two sites that lead to one form count once, and a quantity is over those that have it in all its methods. The methods share their atoms, so they can agree on a difference that is only the sample's scatter."], "members": [{"member": "In:Ga:Zn = 1:1:0, cooled at 10 K/ps", "note": "Over 19 values, with a standard error of about 18. In 2, the form lies over another that a wider search found at its site. In 7, the form leaves a lasting rearrangement of the film.", "r²SCAN": 217.0, "LAK": 215.0}, {"member": "In:Ga:Zn = 2:2:1, cooled at 10 K/ps", "note": "Over 11 values, with a standard error of about 29. In 5, the form leaves a lasting rearrangement of the film. In 3, the form lies over another that a wider search found at its site.", "r²SCAN": 242.0, "HSE06": 256.0}, {"member": "In:Ga:Zn = 1:1:1, cooled at 10 K/ps", "note": "Over 13 values, with a standard error of about 21. In 4, the form leaves a lasting rearrangement of the film. In 1, the form lies over another that a wider search found at its site.", "r²SCAN": 226.0, "LAK": 224.0, "HSE06": 239.0}, {"member": "In:Ga:Zn = 1:1:2, cooled at 30 K/ps", "note": "Over 6 values, with a standard error of about 37. In 2, the form leaves a lasting rearrangement of the film.", "r²SCAN": 189.0, "LAK": 188.0, "HSE06": 200.0}, {"member": "In:Ga:Zn = 1:1:4, cooled at 10 K/ps", "note": "Over 5 values, with a standard error of about 25. In 5, the form leaves a lasting rearrangement of the film.", "r²SCAN": 274.0, "LAK": 271.0, "HSE06": 287.0}]}, {"quantity": "the mean over a film of the size of ¹¹⁵In's C_Q at the nearest metal to an H on metal at charge −1, in MHz", "methods_and_checks": ["Plane-wave PAW DFT in VASP 6.6.1, with the potentials In_d, Ga_d_GW, Zn, O and H, at 450 eV, in a periodic amorphous cell of about 72 metal atoms, made self-consistent at the one k-point (¼, ¼, ¼). Each run begins with a rough one in PBEsol, which in a charged cell gives a BRMIX warning, as it starts from neutral atoms. Every run is a single point at a structure that r²SCAN relaxed in our DFT code, in a cell that a learned potential had quenched. A defect's structure is a minimum from a search about one site. It needn't be the lowest there, nor its charge the stable one. The cell has one defect for about 100 O, and a uniform background cancels any charge. Its O are matched to the perfect film's by the least movement, which also names any vacant site, and a distance from the defect is from the nearest of that site and its H. r²SCAN and LAK are meta-GGAs, and HSE06 is a screened hybrid. A quadrupole coupling, as NMR sees it, is C_Q = eQV_zz/h, where V_zz is the largest principal value in size of the electric field gradient at the nucleus, with the atoms at rest and no spin. η is that tensor's asymmetry, from 0 to 1, and near 1 the sign of C_Q means little. Q is 2.85783 for ²H, −25.58 for ¹⁷O, 772 for ¹¹⁵In, 107 for ⁷¹Ga and 122 for ⁶⁷Zn, in mb (Pyykkö, Mol. Phys. 116, 1328, 2018), the last good to 8%. The cores are frozen, so their polarisation is left out. The atoms described are any H, any hydroxyl's O, the nearest metal to any H on metal and, where electrons are trapped, the nearby metal or pair of metals whose spheres gain most s electrons in r²SCAN. Beside an H, those must also match the metals that hold the electrons in our DFT code. If that leaves no O or no metal, the most changed one is added, which is that within 4 Å whose 1s level the defect moves most, up or down. In, Ga and Zn count as bonded to O within 2.65, 2.35 and 2.5 Å, and to H within 2.45, 2.2 and 2.25, and H to O within 1.3. Against PySCF's r²SCAN with all electrons in 11 small molecules, the gradients at In, Ga and Zn were on average 10 to 12% too small with the usual potentials, and 2 to 4% with semicore ones, which free the next s and p shells. With either they were about 4% too small at O, and 3% too large at H. In four cells of amorphous InGaZnO₄, semicore potentials raised In's by 10%, Ga's by 9% and Zn's by 4%. No value here is corrected for that. In five defects' cells with the usual potentials, a cutoff of 600 eV or four k-points moved an element's in r²SCAN by under 1% on average. No larger cell was tried, and no second code has repeated a film. Against seven measured couplings of Zn, Ga and O in crystalline oxides and hydroxides, r²SCAN's median miss was 20%, which misses our bar of 15%, LAK's 20% and HSE06's 18%. r²SCAN's were 20 to 26% too small at three Ga, 43% at the one Zn, and up to 17% too large at three O. With semicore potentials, which we tried afterwards, its median miss was 18%. We found none at In or H, or in a film. Sites with no such form, which can be most of them, give no value. Two sites that lead to one form count once, and a quantity is over those that have it in all its methods. The methods share their atoms, so they can agree on a difference that is only the sample's scatter."], "members": [{"member": "In:Ga:Zn = 1:1:0, cooled at 10 K/ps", "note": "Over 12 values, with a standard error of about 26. In 12, the form is of a sort that usually isn't the lowest at this charge. In 4, the form leaves a lasting rearrangement of the film.", "r²SCAN": 277.0, "LAK": 274.0, "HSE06": 289.0}, {"member": "In:Ga:Zn = 2:2:1, cooled at 10 K/ps", "note": "Over 15 values, with a standard error of about 35. In 15, the form is of a sort that usually isn't the lowest at this charge. In 5, the form leaves a lasting rearrangement of the film. In 1, the form relaxes to another structure in HSE06."}, {"member": "In:Ga:Zn = 1:1:1, cooled at 10 K/ps", "note": "Over 17 values, with a standard error of about 22. In 1, the form lies over another that a wider search found at its site. In 17, the form is of a sort that usually isn't the lowest at this charge. In 8, the form leaves a lasting rearrangement of the film."}]}, {"quantity": "the mean over a film of the size of ¹⁷O's C_Q at a hydroxyl's O at charge +1, in MHz", "methods_and_checks": ["Plane-wave PAW DFT in VASP 6.6.1, with the potentials In_d, Ga_d_GW, Zn, O and H, at 450 eV, in a periodic amorphous cell of about 72 metal atoms, made self-consistent at the one k-point (¼, ¼, ¼). Each run begins with a rough one in PBEsol, which in a charged cell gives a BRMIX warning, as it starts from neutral atoms. Every run is a single point at a structure that r²SCAN relaxed in our DFT code, in a cell that a learned potential had quenched. A defect's structure is a minimum from a search about one site. It needn't be the lowest there, nor its charge the stable one. The cell has one defect for about 100 O, and a uniform background cancels any charge. Its O are matched to the perfect film's by the least movement, which also names any vacant site, and a distance from the defect is from the nearest of that site and its H. r²SCAN and LAK are meta-GGAs, and HSE06 is a screened hybrid. A quadrupole coupling, as NMR sees it, is C_Q = eQV_zz/h, where V_zz is the largest principal value in size of the electric field gradient at the nucleus, with the atoms at rest and no spin. η is that tensor's asymmetry, from 0 to 1, and near 1 the sign of C_Q means little. Q is 2.85783 for ²H, −25.58 for ¹⁷O, 772 for ¹¹⁵In, 107 for ⁷¹Ga and 122 for ⁶⁷Zn, in mb (Pyykkö, Mol. Phys. 116, 1328, 2018), the last good to 8%. The cores are frozen, so their polarisation is left out. The atoms described are any H, any hydroxyl's O, the nearest metal to any H on metal and, where electrons are trapped, the nearby metal or pair of metals whose spheres gain most s electrons in r²SCAN. Beside an H, those must also match the metals that hold the electrons in our DFT code. If that leaves no O or no metal, the most changed one is added, which is that within 4 Å whose 1s level the defect moves most, up or down. In, Ga and Zn count as bonded to O within 2.65, 2.35 and 2.5 Å, and to H within 2.45, 2.2 and 2.25, and H to O within 1.3. Against PySCF's r²SCAN with all electrons in 11 small molecules, the gradients at In, Ga and Zn were on average 10 to 12% too small with the usual potentials, and 2 to 4% with semicore ones, which free the next s and p shells. With either they were about 4% too small at O, and 3% too large at H. In four cells of amorphous InGaZnO₄, semicore potentials raised In's by 10%, Ga's by 9% and Zn's by 4%. No value here is corrected for that. In five defects' cells with the usual potentials, a cutoff of 600 eV or four k-points moved an element's in r²SCAN by under 1% on average. No larger cell was tried, and no second code has repeated a film. Against seven measured couplings of Zn, Ga and O in crystalline oxides and hydroxides, r²SCAN's median miss was 20%, which misses our bar of 15%, LAK's 20% and HSE06's 18%. r²SCAN's were 20 to 26% too small at three Ga, 43% at the one Zn, and up to 17% too large at three O. With semicore potentials, which we tried afterwards, its median miss was 18%. We found none at In or H, or in a film. Sites with no such form, which can be most of them, give no value. Two sites that lead to one form count once, and a quantity is over those that have it in all its methods. The methods share their atoms, so they can agree on a difference that is only the sample's scatter."], "members": [{"member": "In:Ga:Zn = 1:1:0, cooled at 10 K/ps", "note": "Over 32 values, with a standard error of about 0.20. In 3, the form lies over another that a wider search found at its site. In 9, the form leaves a lasting rearrangement of the film.", "r²SCAN": 5.51, "LAK": 5.63, "HSE06": 5.57}, {"member": "In:Ga:Zn = 2:2:1, cooled at 10 K/ps", "note": "Over 33 values, with a standard error of about 0.16. In 10, the form leaves a lasting rearrangement of the film. In 3, the form lies over another that a wider search found at its site.", "r²SCAN": 5.52, "LAK": 5.63, "HSE06": 5.6}, {"member": "In:Ga:Zn = 1:1:1, cooled at 10 K/ps", "note": "Over 66 values, with a standard error of about 0.11. In 13, the form lies over another that a wider search found at its site. In 21, the form leaves a lasting rearrangement of the film. In 1, the form relaxes to another structure in HSE06.", "r²SCAN": 5.61, "LAK": 5.79, "HSE06": 5.66}, {"member": "In:Ga:Zn = 1:1:2, cooled at 30 K/ps", "note": "Over 34 values, with a standard error of about 0.20. In 3, the form lies over another that a wider search found at its site. In 7, the form leaves a lasting rearrangement of the film.", "r²SCAN": 5.5, "LAK": 5.7, "HSE06": 5.56}, {"member": "In:Ga:Zn = 1:1:4, cooled at 10 K/ps", "note": "Over 23 values, with a standard error of about 0.20. In 12, the form leaves a lasting rearrangement of the film. In 1, the form lies over another that a wider search found at its site.", "r²SCAN": 5.12, "LAK": 5.36, "HSE06": 5.18}], "agreement": {"margin": 0.29, "all methods": {"on_each_member's_sign": {"agree": 5, "disagree": 0}, "on_each_pair's_order": {"agree": 2, "disagree": 0, "too_close_to_tell": 8}}, "LAK against r²SCAN": {"on_each_member's_sign": {"agree": 5, "disagree": 0}, "on_each_pair's_order": {"agree": 2, "disagree": 0, "too_close_to_tell": 8}, "mean_difference": 0.17, "mean_absolute_difference_as_percent_of_the_mean_size": 3.1, "mean_absolute_difference_in_changes_between_members_as_percent_of_their_mean_size": null}, "HSE06 against r²SCAN": {"on_each_member's_sign": {"agree": 5, "disagree": 0}, "on_each_pair's_order": {"agree": 4, "disagree": 0, "too_close_to_tell": 6}, "mean_difference": 0.062, "mean_absolute_difference_as_percent_of_the_mean_size": 1.1, "mean_absolute_difference_in_changes_between_members_as_percent_of_their_mean_size": null}}}, {"quantity": "the mean over a film of the size of ¹⁷O's C_Q at a hydroxyl's O at charge −1 (with two electrons trapped on metals), in MHz", "methods_and_checks": ["Plane-wave PAW DFT in VASP 6.6.1, with the potentials In_d, Ga_d_GW, Zn, O and H, at 450 eV, in a periodic amorphous cell of about 72 metal atoms, made self-consistent at the one k-point (¼, ¼, ¼). Each run begins with a rough one in PBEsol, which in a charged cell gives a BRMIX warning, as it starts from neutral atoms. Every run is a single point at a structure that r²SCAN relaxed in our DFT code, in a cell that a learned potential had quenched. A defect's structure is a minimum from a search about one site. It needn't be the lowest there, nor its charge the stable one. The cell has one defect for about 100 O, and a uniform background cancels any charge. Its O are matched to the perfect film's by the least movement, which also names any vacant site, and a distance from the defect is from the nearest of that site and its H. r²SCAN and LAK are meta-GGAs, and HSE06 is a screened hybrid. A quadrupole coupling, as NMR sees it, is C_Q = eQV_zz/h, where V_zz is the largest principal value in size of the electric field gradient at the nucleus, with the atoms at rest and no spin. η is that tensor's asymmetry, from 0 to 1, and near 1 the sign of C_Q means little. Q is 2.85783 for ²H, −25.58 for ¹⁷O, 772 for ¹¹⁵In, 107 for ⁷¹Ga and 122 for ⁶⁷Zn, in mb (Pyykkö, Mol. Phys. 116, 1328, 2018), the last good to 8%. The cores are frozen, so their polarisation is left out. The atoms described are any H, any hydroxyl's O, the nearest metal to any H on metal and, where electrons are trapped, the nearby metal or pair of metals whose spheres gain most s electrons in r²SCAN. Beside an H, those must also match the metals that hold the electrons in our DFT code. If that leaves no O or no metal, the most changed one is added, which is that within 4 Å whose 1s level the defect moves most, up or down. In, Ga and Zn count as bonded to O within 2.65, 2.35 and 2.5 Å, and to H within 2.45, 2.2 and 2.25, and H to O within 1.3. Against PySCF's r²SCAN with all electrons in 11 small molecules, the gradients at In, Ga and Zn were on average 10 to 12% too small with the usual potentials, and 2 to 4% with semicore ones, which free the next s and p shells. With either they were about 4% too small at O, and 3% too large at H. In four cells of amorphous InGaZnO₄, semicore potentials raised In's by 10%, Ga's by 9% and Zn's by 4%. No value here is corrected for that. In five defects' cells with the usual potentials, a cutoff of 600 eV or four k-points moved an element's in r²SCAN by under 1% on average. No larger cell was tried, and no second code has repeated a film. Against seven measured couplings of Zn, Ga and O in crystalline oxides and hydroxides, r²SCAN's median miss was 20%, which misses our bar of 15%, LAK's 20% and HSE06's 18%. r²SCAN's were 20 to 26% too small at three Ga, 43% at the one Zn, and up to 17% too large at three O. With semicore potentials, which we tried afterwards, its median miss was 18%. We found none at In or H, or in a film. Sites with no such form, which can be most of them, give no value. Two sites that lead to one form count once, and a quantity is over those that have it in all its methods. The methods share their atoms, so they can agree on a difference that is only the sample's scatter."], "members": [{"member": "In:Ga:Zn = 1:1:0, cooled at 10 K/ps", "note": "Over 32 values, with a standard error of about 0.18. In 23, the form leaves a lasting rearrangement of the film. In 32, the form is of a sort that in HSE06 is almost never as stable as charge +1, except in Ga-rich films with no In. In 10, the form is shallow in r²SCAN, and may ionise in a larger cell. In 2, the form relaxes to another structure in HSE06. In 4, the form lies over another that a wider search found at its site.", "r²SCAN": 5.34, "LAK": 5.56, "HSE06": 5.36}, {"member": "In:Ga:Zn = 2:2:1, cooled at 10 K/ps", "note": "Over 33 values, with a standard error of about 0.19. In 10, the form is shallow in r²SCAN, and may ionise in a larger cell. In 33, the form is of a sort that in HSE06 is almost never as stable as charge +1, except in Ga-rich films with no In. In 14, the form leaves a lasting rearrangement of the film. In 7, the form lies over another that a wider search found at its site. In 4, the form relaxes to another structure in HSE06.", "r²SCAN": 5.38, "LAK": 5.57, "HSE06": 5.44}, {"member": "In:Ga:Zn = 1:1:1, cooled at 10 K/ps", "note": "Over 64 values, with a standard error of about 0.11. In 30, the form is shallow in r²SCAN, and may ionise in a larger cell. In 41, the form leaves a lasting rearrangement of the film. In 15, the form lies over another that a wider search found at its site. In 64, the form is of a sort that in HSE06 is almost never as stable as charge +1, except in Ga-rich films with no In. In 4, the form relaxes to another structure in HSE06.", "r²SCAN": 5.7, "LAK": 5.85, "HSE06": 5.78}, {"member": "In:Ga:Zn = 1:1:2, cooled at 30 K/ps", "note": "Over 33 values, with a standard error of about 0.18. In 20, the form leaves a lasting rearrangement of the film. In 33, the form is of a sort that in HSE06 is almost never as stable as charge +1, except in Ga-rich films with no In. In 1, the form relaxes to another structure in HSE06. In 17, the form is shallow in r²SCAN, and may ionise in a larger cell. In 8, the form lies over another that a wider search found at its site.", "r²SCAN": 5.43, "LAK": 5.66, "HSE06": 5.49}, {"member": "In:Ga:Zn = 1:1:4, cooled at 10 K/ps", "note": "Over 26 values, with a standard error of about 0.24. In 16, the form is shallow in r²SCAN, and may ionise in a larger cell. In 26, the form is of a sort that in HSE06 is almost never as stable as charge +1, except in Ga-rich films with no In. In 13, the form leaves a lasting rearrangement of the film. In 4, the form lies over another that a wider search found at its site. In 2, the form relaxes to another structure in HSE06.", "r²SCAN": 5.31, "LAK": 5.54, "HSE06": 5.39}], "agreement": {"margin": 0.34, "all methods": {"on_each_member's_sign": {"agree": 5, "disagree": 0}, "on_each_pair's_order": {"agree": 0, "disagree": 0}}, "LAK against r²SCAN": {"on_each_member's_sign": {"agree": 5, "disagree": 0}, "on_each_pair's_order": {"agree": 0, "disagree": 0}, "mean_difference": 0.204, "mean_absolute_difference_as_percent_of_the_mean_size": 3.8, "mean_absolute_difference_in_changes_between_members_as_percent_of_their_mean_size": null}, "HSE06 against r²SCAN": {"on_each_member's_sign": {"agree": 5, "disagree": 0}, "on_each_pair's_order": {"agree": 2, "disagree": 0, "too_close_to_tell": 8}, "mean_difference": 0.06, "mean_absolute_difference_as_percent_of_the_mean_size": 1.1, "mean_absolute_difference_in_changes_between_members_as_percent_of_their_mean_size": null}}}, {"quantity": "the mean over a film of the size of ¹⁷O's C_Q at the most changed O within 4 Å at charge −1, in MHz", "methods_and_checks": ["Plane-wave PAW DFT in VASP 6.6.1, with the potentials In_d, Ga_d_GW, Zn, O and H, at 450 eV, in a periodic amorphous cell of about 72 metal atoms, made self-consistent at the one k-point (¼, ¼, ¼). Each run begins with a rough one in PBEsol, which in a charged cell gives a BRMIX warning, as it starts from neutral atoms. Every run is a single point at a structure that r²SCAN relaxed in our DFT code, in a cell that a learned potential had quenched. A defect's structure is a minimum from a search about one site. It needn't be the lowest there, nor its charge the stable one. The cell has one defect for about 100 O, and a uniform background cancels any charge. Its O are matched to the perfect film's by the least movement, which also names any vacant site, and a distance from the defect is from the nearest of that site and its H. r²SCAN and LAK are meta-GGAs, and HSE06 is a screened hybrid. A quadrupole coupling, as NMR sees it, is C_Q = eQV_zz/h, where V_zz is the largest principal value in size of the electric field gradient at the nucleus, with the atoms at rest and no spin. η is that tensor's asymmetry, from 0 to 1, and near 1 the sign of C_Q means little. Q is 2.85783 for ²H, −25.58 for ¹⁷O, 772 for ¹¹⁵In, 107 for ⁷¹Ga and 122 for ⁶⁷Zn, in mb (Pyykkö, Mol. Phys. 116, 1328, 2018), the last good to 8%. The cores are frozen, so their polarisation is left out. The atoms described are any H, any hydroxyl's O, the nearest metal to any H on metal and, where electrons are trapped, the nearby metal or pair of metals whose spheres gain most s electrons in r²SCAN. Beside an H, those must also match the metals that hold the electrons in our DFT code. If that leaves no O or no metal, the most changed one is added, which is that within 4 Å whose 1s level the defect moves most, up or down. In, Ga and Zn count as bonded to O within 2.65, 2.35 and 2.5 Å, and to H within 2.45, 2.2 and 2.25, and H to O within 1.3. Against PySCF's r²SCAN with all electrons in 11 small molecules, the gradients at In, Ga and Zn were on average 10 to 12% too small with the usual potentials, and 2 to 4% with semicore ones, which free the next s and p shells. With either they were about 4% too small at O, and 3% too large at H. In four cells of amorphous InGaZnO₄, semicore potentials raised In's by 10%, Ga's by 9% and Zn's by 4%. No value here is corrected for that. In five defects' cells with the usual potentials, a cutoff of 600 eV or four k-points moved an element's in r²SCAN by under 1% on average. No larger cell was tried, and no second code has repeated a film. Against seven measured couplings of Zn, Ga and O in crystalline oxides and hydroxides, r²SCAN's median miss was 20%, which misses our bar of 15%, LAK's 20% and HSE06's 18%. r²SCAN's were 20 to 26% too small at three Ga, 43% at the one Zn, and up to 17% too large at three O. With semicore potentials, which we tried afterwards, its median miss was 18%. We found none at In or H, or in a film. Sites with no such form, which can be most of them, give no value. Two sites that lead to one form count once, and a quantity is over those that have it in all its methods. The methods share their atoms, so they can agree on a difference that is only the sample's scatter."], "members": [{"member": "In:Ga:Zn = 1:1:0, cooled at 10 K/ps", "note": "Over 32 values, with a standard error of about 0.20. In 32, the form is of a sort that usually isn't the lowest at this charge. In 10, the form leaves a lasting rearrangement of the film.", "r²SCAN": 4.12, "LAK": 3.88, "HSE06": 4.28}, {"member": "In:Ga:Zn = 2:2:1, cooled at 10 K/ps", "note": "Over 32 values, with a standard error of about 0.25. In 32, the form is of a sort that usually isn't the lowest at this charge. In 12, the form leaves a lasting rearrangement of the film. In 1, the form relaxes to another structure in HSE06."}, {"member": "In:Ga:Zn = 1:1:1, cooled at 10 K/ps", "note": "Over 66 values, with a standard error of about 0.16. In 5, the form lies over another that a wider search found at its site. In 66, the form is of a sort that usually isn't the lowest at this charge. In 22, the form leaves a lasting rearrangement of the film. In 3, the form relaxes to another structure in HSE06.", "r²SCAN": 3.62, "LAK": 3.4, "HSE06": 3.77}, {"member": "In:Ga:Zn = 1:1:2, cooled at 30 K/ps", "note": "Over 33 values, with a standard error of about 0.22. In 33, the form is of a sort that usually isn't the lowest at this charge. In 13, the form leaves a lasting rearrangement of the film. In 1, the form lies over another that a wider search found at its site.", "LAK": 3.28, "HSE06": 3.66}, {"member": "In:Ga:Zn = 1:1:4, cooled at 10 K/ps", "note": "Over 24 values, with a standard error of about 0.22. In 24, the form is of a sort that usually isn't the lowest at this charge. In 7, the form leaves a lasting rearrangement of the film."}]}, {"quantity": "the mean over a film of the size of ⁷¹Ga's C_Q at a metal with a share of the trapped electrons at charge −1 (with two electrons trapped on metals), in MHz", "methods_and_checks": ["Plane-wave PAW DFT in VASP 6.6.1, with the potentials In_d, Ga_d_GW, Zn, O and H, at 450 eV, in a periodic amorphous cell of about 72 metal atoms, made self-consistent at the one k-point (¼, ¼, ¼). Each run begins with a rough one in PBEsol, which in a charged cell gives a BRMIX warning, as it starts from neutral atoms. Every run is a single point at a structure that r²SCAN relaxed in our DFT code, in a cell that a learned potential had quenched. A defect's structure is a minimum from a search about one site. It needn't be the lowest there, nor its charge the stable one. The cell has one defect for about 100 O, and a uniform background cancels any charge. Its O are matched to the perfect film's by the least movement, which also names any vacant site, and a distance from the defect is from the nearest of that site and its H. r²SCAN and LAK are meta-GGAs, and HSE06 is a screened hybrid. A quadrupole coupling, as NMR sees it, is C_Q = eQV_zz/h, where V_zz is the largest principal value in size of the electric field gradient at the nucleus, with the atoms at rest and no spin. η is that tensor's asymmetry, from 0 to 1, and near 1 the sign of C_Q means little. Q is 2.85783 for ²H, −25.58 for ¹⁷O, 772 for ¹¹⁵In, 107 for ⁷¹Ga and 122 for ⁶⁷Zn, in mb (Pyykkö, Mol. Phys. 116, 1328, 2018), the last good to 8%. The cores are frozen, so their polarisation is left out. The atoms described are any H, any hydroxyl's O, the nearest metal to any H on metal and, where electrons are trapped, the nearby metal or pair of metals whose spheres gain most s electrons in r²SCAN. Beside an H, those must also match the metals that hold the electrons in our DFT code. If that leaves no O or no metal, the most changed one is added, which is that within 4 Å whose 1s level the defect moves most, up or down. In, Ga and Zn count as bonded to O within 2.65, 2.35 and 2.5 Å, and to H within 2.45, 2.2 and 2.25, and H to O within 1.3. Against PySCF's r²SCAN with all electrons in 11 small molecules, the gradients at In, Ga and Zn were on average 10 to 12% too small with the usual potentials, and 2 to 4% with semicore ones, which free the next s and p shells. With either they were about 4% too small at O, and 3% too large at H. In four cells of amorphous InGaZnO₄, semicore potentials raised In's by 10%, Ga's by 9% and Zn's by 4%. No value here is corrected for that. In five defects' cells with the usual potentials, a cutoff of 600 eV or four k-points moved an element's in r²SCAN by under 1% on average. No larger cell was tried, and no second code has repeated a film. Against seven measured couplings of Zn, Ga and O in crystalline oxides and hydroxides, r²SCAN's median miss was 20%, which misses our bar of 15%, LAK's 20% and HSE06's 18%. r²SCAN's were 20 to 26% too small at three Ga, 43% at the one Zn, and up to 17% too large at three O. With semicore potentials, which we tried afterwards, its median miss was 18%. We found none at In or H, or in a film. Sites with no such form, which can be most of them, give no value. Two sites that lead to one form count once, and a quantity is over those that have it in all its methods. The methods share their atoms, so they can agree on a difference that is only the sample's scatter."], "members": [{"member": "In:Ga:Zn = 1:1:0, cooled at 10 K/ps", "note": "Over 11 values, with a standard error of about 2.0. In 9, the form leaves a lasting rearrangement of the film. In 11, the form is of a sort that in HSE06 is almost never as stable as charge +1, except in Ga-rich films with no In. In 4, the form is shallow in r²SCAN, and may ionise in a larger cell. In 1, the form lies over another that a wider search found at its site.", "r²SCAN": 18.2, "LAK": 19.6, "HSE06": 19.2}, {"member": "In:Ga:Zn = 2:2:1, cooled at 10 K/ps", "note": "Over 10 values, with a standard error of about 2.0. In 10, the form is of a sort that in HSE06 is almost never as stable as charge +1, except in Ga-rich films with no In. In 3, the form leaves a lasting rearrangement of the film. In 3, the form is shallow in r²SCAN, and may ionise in a larger cell. In 2, the form lies over another that a wider search found at its site. In 2, the form relaxes to another structure in HSE06.", "LAK": 24.1, "HSE06": 23.7}, {"member": "In:Ga:Zn = 1:1:1, cooled at 10 K/ps", "note": "Over 18 values, with a standard error of about 1.6. In 5, the form lies over another that a wider search found at its site. In 18, the form is of a sort that in HSE06 is almost never as stable as charge +1, except in Ga-rich films with no In. In 9, the form leaves a lasting rearrangement of the film. In 5, the form is shallow in r²SCAN, and may ionise in a larger cell.", "r²SCAN": 19.6, "HSE06": 20.6}, {"member": "In:Ga:Zn = 1:1:2, cooled at 30 K/ps", "note": "Over 8 values, with a standard error of about 2.3. In 6, the form leaves a lasting rearrangement of the film. In 8, the form is of a sort that in HSE06 is almost never as stable as charge +1, except in Ga-rich films with no In. In 1, the form relaxes to another structure in HSE06. In 2, the form is shallow in r²SCAN, and may ionise in a larger cell.", "r²SCAN": 21.2, "LAK": 22.0}, {"member": "In:Ga:Zn = 1:1:4, cooled at 10 K/ps", "note": "Over 5 values, with a standard error of about 4.5. In 4, the form is shallow in r²SCAN, and may ionise in a larger cell. In 5, the form is of a sort that in HSE06 is almost never as stable as charge +1, except in Ga-rich films with no In. In 2, the form leaves a lasting rearrangement of the film. In 1, the form lies over another that a wider search found at its site. In 1, the form relaxes to another structure in HSE06.", "r²SCAN": 22.5, "LAK": 23.5, "HSE06": 24.2}]}, {"quantity": "the mean over a film of the size of ⁷¹Ga's C_Q at the most changed metal within 4 Å at charge +1, in MHz", "methods_and_checks": ["Plane-wave PAW DFT in VASP 6.6.1, with the potentials In_d, Ga_d_GW, Zn, O and H, at 450 eV, in a periodic amorphous cell of about 72 metal atoms, made self-consistent at the one k-point (¼, ¼, ¼). Each run begins with a rough one in PBEsol, which in a charged cell gives a BRMIX warning, as it starts from neutral atoms. Every run is a single point at a structure that r²SCAN relaxed in our DFT code, in a cell that a learned potential had quenched. A defect's structure is a minimum from a search about one site. It needn't be the lowest there, nor its charge the stable one. The cell has one defect for about 100 O, and a uniform background cancels any charge. Its O are matched to the perfect film's by the least movement, which also names any vacant site, and a distance from the defect is from the nearest of that site and its H. r²SCAN and LAK are meta-GGAs, and HSE06 is a screened hybrid. A quadrupole coupling, as NMR sees it, is C_Q = eQV_zz/h, where V_zz is the largest principal value in size of the electric field gradient at the nucleus, with the atoms at rest and no spin. η is that tensor's asymmetry, from 0 to 1, and near 1 the sign of C_Q means little. Q is 2.85783 for ²H, −25.58 for ¹⁷O, 772 for ¹¹⁵In, 107 for ⁷¹Ga and 122 for ⁶⁷Zn, in mb (Pyykkö, Mol. Phys. 116, 1328, 2018), the last good to 8%. The cores are frozen, so their polarisation is left out. The atoms described are any H, any hydroxyl's O, the nearest metal to any H on metal and, where electrons are trapped, the nearby metal or pair of metals whose spheres gain most s electrons in r²SCAN. Beside an H, those must also match the metals that hold the electrons in our DFT code. If that leaves no O or no metal, the most changed one is added, which is that within 4 Å whose 1s level the defect moves most, up or down. In, Ga and Zn count as bonded to O within 2.65, 2.35 and 2.5 Å, and to H within 2.45, 2.2 and 2.25, and H to O within 1.3. Against PySCF's r²SCAN with all electrons in 11 small molecules, the gradients at In, Ga and Zn were on average 10 to 12% too small with the usual potentials, and 2 to 4% with semicore ones, which free the next s and p shells. With either they were about 4% too small at O, and 3% too large at H. In four cells of amorphous InGaZnO₄, semicore potentials raised In's by 10%, Ga's by 9% and Zn's by 4%. No value here is corrected for that. In five defects' cells with the usual potentials, a cutoff of 600 eV or four k-points moved an element's in r²SCAN by under 1% on average. No larger cell was tried, and no second code has repeated a film. Against seven measured couplings of Zn, Ga and O in crystalline oxides and hydroxides, r²SCAN's median miss was 20%, which misses our bar of 15%, LAK's 20% and HSE06's 18%. r²SCAN's were 20 to 26% too small at three Ga, 43% at the one Zn, and up to 17% too large at three O. With semicore potentials, which we tried afterwards, its median miss was 18%. We found none at In or H, or in a film. Sites with no such form, which can be most of them, give no value. Two sites that lead to one form count once, and a quantity is over those that have it in all its methods. The methods share their atoms, so they can agree on a difference that is only the sample's scatter."], "members": [{"member": "In:Ga:Zn = 1:1:0, cooled at 10 K/ps", "note": "Over 13 values, with a standard error of about 1.8. In 2, the form leaves a lasting rearrangement of the film. In 1, the form lies over another that a wider search found at its site.", "r²SCAN": 17.2, "LAK": 17.3, "HSE06": 17.9}, {"member": "In:Ga:Zn = 2:2:1, cooled at 10 K/ps", "note": "Over 11 values, with a standard error of about 2.6. In 3, the form leaves a lasting rearrangement of the film.", "LAK": 21.7, "HSE06": 22.4}, {"member": "In:Ga:Zn = 1:1:1, cooled at 10 K/ps", "note": "Over 26 values, with a standard error of about 1.0. In 8, the form leaves a lasting rearrangement of the film. In 4, the form lies over another that a wider search found at its site.", "r²SCAN": 17.2, "LAK": 17.3, "HSE06": 17.9}, {"member": "In:Ga:Zn = 1:1:2, cooled at 30 K/ps", "note": "Over 11 values, with a standard error of about 1.8. In 1, the form leaves a lasting rearrangement of the film.", "r²SCAN": 17.1, "LAK": 17.2, "HSE06": 17.9}, {"member": "In:Ga:Zn = 1:1:4, cooled at 10 K/ps", "note": "Over 4 values, with a standard error of about 3.2. In 1, the form leaves a lasting rearrangement of the film.", "r²SCAN": 14.7, "LAK": 15.0, "HSE06": 15.4}]}, {"quantity": "the mean over a film of the size of ⁷¹Ga's C_Q at the nearest metal to an H on metal at charge −1, in MHz", "methods_and_checks": ["Plane-wave PAW DFT in VASP 6.6.1, with the potentials In_d, Ga_d_GW, Zn, O and H, at 450 eV, in a periodic amorphous cell of about 72 metal atoms, made self-consistent at the one k-point (¼, ¼, ¼). Each run begins with a rough one in PBEsol, which in a charged cell gives a BRMIX warning, as it starts from neutral atoms. Every run is a single point at a structure that r²SCAN relaxed in our DFT code, in a cell that a learned potential had quenched. A defect's structure is a minimum from a search about one site. It needn't be the lowest there, nor its charge the stable one. The cell has one defect for about 100 O, and a uniform background cancels any charge. Its O are matched to the perfect film's by the least movement, which also names any vacant site, and a distance from the defect is from the nearest of that site and its H. r²SCAN and LAK are meta-GGAs, and HSE06 is a screened hybrid. A quadrupole coupling, as NMR sees it, is C_Q = eQV_zz/h, where V_zz is the largest principal value in size of the electric field gradient at the nucleus, with the atoms at rest and no spin. η is that tensor's asymmetry, from 0 to 1, and near 1 the sign of C_Q means little. Q is 2.85783 for ²H, −25.58 for ¹⁷O, 772 for ¹¹⁵In, 107 for ⁷¹Ga and 122 for ⁶⁷Zn, in mb (Pyykkö, Mol. Phys. 116, 1328, 2018), the last good to 8%. The cores are frozen, so their polarisation is left out. The atoms described are any H, any hydroxyl's O, the nearest metal to any H on metal and, where electrons are trapped, the nearby metal or pair of metals whose spheres gain most s electrons in r²SCAN. Beside an H, those must also match the metals that hold the electrons in our DFT code. If that leaves no O or no metal, the most changed one is added, which is that within 4 Å whose 1s level the defect moves most, up or down. In, Ga and Zn count as bonded to O within 2.65, 2.35 and 2.5 Å, and to H within 2.45, 2.2 and 2.25, and H to O within 1.3. Against PySCF's r²SCAN with all electrons in 11 small molecules, the gradients at In, Ga and Zn were on average 10 to 12% too small with the usual potentials, and 2 to 4% with semicore ones, which free the next s and p shells. With either they were about 4% too small at O, and 3% too large at H. In four cells of amorphous InGaZnO₄, semicore potentials raised In's by 10%, Ga's by 9% and Zn's by 4%. No value here is corrected for that. In five defects' cells with the usual potentials, a cutoff of 600 eV or four k-points moved an element's in r²SCAN by under 1% on average. No larger cell was tried, and no second code has repeated a film. Against seven measured couplings of Zn, Ga and O in crystalline oxides and hydroxides, r²SCAN's median miss was 20%, which misses our bar of 15%, LAK's 20% and HSE06's 18%. r²SCAN's were 20 to 26% too small at three Ga, 43% at the one Zn, and up to 17% too large at three O. With semicore potentials, which we tried afterwards, its median miss was 18%. We found none at In or H, or in a film. Sites with no such form, which can be most of them, give no value. Two sites that lead to one form count once, and a quantity is over those that have it in all its methods. The methods share their atoms, so they can agree on a difference that is only the sample's scatter."], "members": [{"member": "In:Ga:Zn = 1:1:0, cooled at 10 K/ps", "note": "Over 20 values, with a standard error of about 1.5. In 20, the form is of a sort that usually isn't the lowest at this charge. In 6, the form leaves a lasting rearrangement of the film.", "r²SCAN": 19.2, "LAK": 19.2, "HSE06": 19.7}, {"member": "In:Ga:Zn = 2:2:1, cooled at 10 K/ps", "note": "Over 10 values, with a standard error of about 1.9. In 10, the form is of a sort that usually isn't the lowest at this charge. In 4, the form leaves a lasting rearrangement of the film."}, {"member": "In:Ga:Zn = 1:1:1, cooled at 10 K/ps", "note": "Over 18 values, with a standard error of about 2.2. In 18, the form is of a sort that usually isn't the lowest at this charge. In 3, the form relaxes to another structure in HSE06. In 5, the form leaves a lasting rearrangement of the film. In 2, the form lies over another that a wider search found at its site.", "r²SCAN": 19.4, "LAK": 19.4, "HSE06": 19.9}, {"member": "In:Ga:Zn = 1:1:2, cooled at 30 K/ps", "note": "Over 9 values, with a standard error of about 0.7. In 9, the form is of a sort that usually isn't the lowest at this charge. In 3, the form leaves a lasting rearrangement of the film.", "r²SCAN": 17.5, "LAK": 17.6, "HSE06": 18.0}, {"member": "In:Ga:Zn = 1:1:4, cooled at 10 K/ps", "note": "Over 4 values, with a standard error of about 1.9. In 2, the form leaves a lasting rearrangement of the film. In 4, the form is of a sort that usually isn't the lowest at this charge."}]}, {"quantity": "the mean over a film of the size of ⁶⁷Zn's C_Q at a metal with a share of the trapped electrons at charge −1 (with two electrons trapped on metals), in MHz", "methods_and_checks": ["Plane-wave PAW DFT in VASP 6.6.1, with the potentials In_d, Ga_d_GW, Zn, O and H, at 450 eV, in a periodic amorphous cell of about 72 metal atoms, made self-consistent at the one k-point (¼, ¼, ¼). Each run begins with a rough one in PBEsol, which in a charged cell gives a BRMIX warning, as it starts from neutral atoms. Every run is a single point at a structure that r²SCAN relaxed in our DFT code, in a cell that a learned potential had quenched. A defect's structure is a minimum from a search about one site. It needn't be the lowest there, nor its charge the stable one. The cell has one defect for about 100 O, and a uniform background cancels any charge. Its O are matched to the perfect film's by the least movement, which also names any vacant site, and a distance from the defect is from the nearest of that site and its H. r²SCAN and LAK are meta-GGAs, and HSE06 is a screened hybrid. A quadrupole coupling, as NMR sees it, is C_Q = eQV_zz/h, where V_zz is the largest principal value in size of the electric field gradient at the nucleus, with the atoms at rest and no spin. η is that tensor's asymmetry, from 0 to 1, and near 1 the sign of C_Q means little. Q is 2.85783 for ²H, −25.58 for ¹⁷O, 772 for ¹¹⁵In, 107 for ⁷¹Ga and 122 for ⁶⁷Zn, in mb (Pyykkö, Mol. Phys. 116, 1328, 2018), the last good to 8%. The cores are frozen, so their polarisation is left out. The atoms described are any H, any hydroxyl's O, the nearest metal to any H on metal and, where electrons are trapped, the nearby metal or pair of metals whose spheres gain most s electrons in r²SCAN. Beside an H, those must also match the metals that hold the electrons in our DFT code. If that leaves no O or no metal, the most changed one is added, which is that within 4 Å whose 1s level the defect moves most, up or down. In, Ga and Zn count as bonded to O within 2.65, 2.35 and 2.5 Å, and to H within 2.45, 2.2 and 2.25, and H to O within 1.3. Against PySCF's r²SCAN with all electrons in 11 small molecules, the gradients at In, Ga and Zn were on average 10 to 12% too small with the usual potentials, and 2 to 4% with semicore ones, which free the next s and p shells. With either they were about 4% too small at O, and 3% too large at H. In four cells of amorphous InGaZnO₄, semicore potentials raised In's by 10%, Ga's by 9% and Zn's by 4%. No value here is corrected for that. In five defects' cells with the usual potentials, a cutoff of 600 eV or four k-points moved an element's in r²SCAN by under 1% on average. No larger cell was tried, and no second code has repeated a film. Against seven measured couplings of Zn, Ga and O in crystalline oxides and hydroxides, r²SCAN's median miss was 20%, which misses our bar of 15%, LAK's 20% and HSE06's 18%. r²SCAN's were 20 to 26% too small at three Ga, 43% at the one Zn, and up to 17% too large at three O. With semicore potentials, which we tried afterwards, its median miss was 18%. We found none at In or H, or in a film. Sites with no such form, which can be most of them, give no value. Two sites that lead to one form count once, and a quantity is over those that have it in all its methods. The methods share their atoms, so they can agree on a difference that is only the sample's scatter."], "members": [{"member": "In:Ga:Zn = 2:2:1, cooled at 10 K/ps", "note": "Over 6 values, with a standard error of about 4.1. In 3, the form leaves a lasting rearrangement of the film. In 6, the form is of a sort that in HSE06 is almost never as stable as charge +1, except in Ga-rich films with no In. In 3, the form is shallow in r²SCAN, and may ionise in a larger cell. In 1, the form lies over another that a wider search found at its site. In 1, the form relaxes to another structure in HSE06.", "r²SCAN": 23.5}, {"member": "In:Ga:Zn = 1:1:1, cooled at 10 K/ps", "note": "Over 24 values, with a standard error of about 1.7. In 5, the form lies over another that a wider search found at its site. In 24, the form is of a sort that in HSE06 is almost never as stable as charge +1, except in Ga-rich films with no In. In 10, the form is shallow in r²SCAN, and may ionise in a larger cell. In 13, the form leaves a lasting rearrangement of the film. In 1, the form relaxes to another structure in HSE06.", "LAK": 23.4, "HSE06": 23.7}, {"member": "In:Ga:Zn = 1:1:2, cooled at 30 K/ps", "note": "Over 11 values, with a standard error of about 1.9. In 5, the form lies over another that a wider search found at its site. In 11, the form is of a sort that in HSE06 is almost never as stable as charge +1, except in Ga-rich films with no In. In 7, the form leaves a lasting rearrangement of the film. In 3, the form is shallow in r²SCAN, and may ionise in a larger cell.", "r²SCAN": 21.7}, {"member": "In:Ga:Zn = 1:1:4, cooled at 10 K/ps", "note": "Over 15 values, with a standard error of about 1.5. In 10, the form is shallow in r²SCAN, and may ionise in a larger cell. In 15, the form is of a sort that in HSE06 is almost never as stable as charge +1, except in Ga-rich films with no In. In 9, the form leaves a lasting rearrangement of the film. In 2, the form lies over another that a wider search found at its site.", "r²SCAN": 17.4, "LAK": 18.0, "HSE06": 18.4}]}, {"quantity": "the mean over a film of the size of ⁶⁷Zn's C_Q at the most changed metal within 4 Å at charge +1, in MHz", "methods_and_checks": ["Plane-wave PAW DFT in VASP 6.6.1, with the potentials In_d, Ga_d_GW, Zn, O and H, at 450 eV, in a periodic amorphous cell of about 72 metal atoms, made self-consistent at the one k-point (¼, ¼, ¼). Each run begins with a rough one in PBEsol, which in a charged cell gives a BRMIX warning, as it starts from neutral atoms. Every run is a single point at a structure that r²SCAN relaxed in our DFT code, in a cell that a learned potential had quenched. A defect's structure is a minimum from a search about one site. It needn't be the lowest there, nor its charge the stable one. The cell has one defect for about 100 O, and a uniform background cancels any charge. Its O are matched to the perfect film's by the least movement, which also names any vacant site, and a distance from the defect is from the nearest of that site and its H. r²SCAN and LAK are meta-GGAs, and HSE06 is a screened hybrid. A quadrupole coupling, as NMR sees it, is C_Q = eQV_zz/h, where V_zz is the largest principal value in size of the electric field gradient at the nucleus, with the atoms at rest and no spin. η is that tensor's asymmetry, from 0 to 1, and near 1 the sign of C_Q means little. Q is 2.85783 for ²H, −25.58 for ¹⁷O, 772 for ¹¹⁵In, 107 for ⁷¹Ga and 122 for ⁶⁷Zn, in mb (Pyykkö, Mol. Phys. 116, 1328, 2018), the last good to 8%. The cores are frozen, so their polarisation is left out. The atoms described are any H, any hydroxyl's O, the nearest metal to any H on metal and, where electrons are trapped, the nearby metal or pair of metals whose spheres gain most s electrons in r²SCAN. Beside an H, those must also match the metals that hold the electrons in our DFT code. If that leaves no O or no metal, the most changed one is added, which is that within 4 Å whose 1s level the defect moves most, up or down. In, Ga and Zn count as bonded to O within 2.65, 2.35 and 2.5 Å, and to H within 2.45, 2.2 and 2.25, and H to O within 1.3. Against PySCF's r²SCAN with all electrons in 11 small molecules, the gradients at In, Ga and Zn were on average 10 to 12% too small with the usual potentials, and 2 to 4% with semicore ones, which free the next s and p shells. With either they were about 4% too small at O, and 3% too large at H. In four cells of amorphous InGaZnO₄, semicore potentials raised In's by 10%, Ga's by 9% and Zn's by 4%. No value here is corrected for that. In five defects' cells with the usual potentials, a cutoff of 600 eV or four k-points moved an element's in r²SCAN by under 1% on average. No larger cell was tried, and no second code has repeated a film. Against seven measured couplings of Zn, Ga and O in crystalline oxides and hydroxides, r²SCAN's median miss was 20%, which misses our bar of 15%, LAK's 20% and HSE06's 18%. r²SCAN's were 20 to 26% too small at three Ga, 43% at the one Zn, and up to 17% too large at three O. With semicore potentials, which we tried afterwards, its median miss was 18%. We found none at In or H, or in a film. Sites with no such form, which can be most of them, give no value. Two sites that lead to one form count once, and a quantity is over those that have it in all its methods. The methods share their atoms, so they can agree on a difference that is only the sample's scatter."], "members": [{"member": "In:Ga:Zn = 2:2:1, cooled at 10 K/ps", "note": "Over 11 values, with a standard error of about 2.0. In 2, the form leaves a lasting rearrangement of the film.", "r²SCAN": 24.0, "HSE06": 24.8}, {"member": "In:Ga:Zn = 1:1:1, cooled at 10 K/ps", "note": "Over 27 values, with a standard error of about 1.9. In 8, the form lies over another that a wider search found at its site. In 9, the form leaves a lasting rearrangement of the film. In 1, the form relaxes to another structure in HSE06.", "r²SCAN": 24.0, "LAK": 24.3, "HSE06": 24.6}, {"member": "In:Ga:Zn = 1:1:2, cooled at 30 K/ps", "note": "Over 17 values, with a standard error of about 2.2. In 3, the form lies over another that a wider search found at its site. In 4, the form leaves a lasting rearrangement of the film.", "r²SCAN": 23.0, "LAK": 23.4, "HSE06": 23.6}, {"member": "In:Ga:Zn = 1:1:4, cooled at 10 K/ps", "note": "Over 14 values, with a standard error of about 3.8. In 6, the form leaves a lasting rearrangement of the film. In 1, the form lies over another that a wider search found at its site.", "LAK": 24.8, "HSE06": 25.0}]}, {"quantity": "the mean over a film of the size of ⁶⁷Zn's C_Q at the nearest metal to an H on metal at charge −1, in MHz", "methods_and_checks": ["Plane-wave PAW DFT in VASP 6.6.1, with the potentials In_d, Ga_d_GW, Zn, O and H, at 450 eV, in a periodic amorphous cell of about 72 metal atoms, made self-consistent at the one k-point (¼, ¼, ¼). Each run begins with a rough one in PBEsol, which in a charged cell gives a BRMIX warning, as it starts from neutral atoms. Every run is a single point at a structure that r²SCAN relaxed in our DFT code, in a cell that a learned potential had quenched. A defect's structure is a minimum from a search about one site. It needn't be the lowest there, nor its charge the stable one. The cell has one defect for about 100 O, and a uniform background cancels any charge. Its O are matched to the perfect film's by the least movement, which also names any vacant site, and a distance from the defect is from the nearest of that site and its H. r²SCAN and LAK are meta-GGAs, and HSE06 is a screened hybrid. A quadrupole coupling, as NMR sees it, is C_Q = eQV_zz/h, where V_zz is the largest principal value in size of the electric field gradient at the nucleus, with the atoms at rest and no spin. η is that tensor's asymmetry, from 0 to 1, and near 1 the sign of C_Q means little. Q is 2.85783 for ²H, −25.58 for ¹⁷O, 772 for ¹¹⁵In, 107 for ⁷¹Ga and 122 for ⁶⁷Zn, in mb (Pyykkö, Mol. Phys. 116, 1328, 2018), the last good to 8%. The cores are frozen, so their polarisation is left out. The atoms described are any H, any hydroxyl's O, the nearest metal to any H on metal and, where electrons are trapped, the nearby metal or pair of metals whose spheres gain most s electrons in r²SCAN. Beside an H, those must also match the metals that hold the electrons in our DFT code. If that leaves no O or no metal, the most changed one is added, which is that within 4 Å whose 1s level the defect moves most, up or down. In, Ga and Zn count as bonded to O within 2.65, 2.35 and 2.5 Å, and to H within 2.45, 2.2 and 2.25, and H to O within 1.3. Against PySCF's r²SCAN with all electrons in 11 small molecules, the gradients at In, Ga and Zn were on average 10 to 12% too small with the usual potentials, and 2 to 4% with semicore ones, which free the next s and p shells. With either they were about 4% too small at O, and 3% too large at H. In four cells of amorphous InGaZnO₄, semicore potentials raised In's by 10%, Ga's by 9% and Zn's by 4%. No value here is corrected for that. In five defects' cells with the usual potentials, a cutoff of 600 eV or four k-points moved an element's in r²SCAN by under 1% on average. No larger cell was tried, and no second code has repeated a film. Against seven measured couplings of Zn, Ga and O in crystalline oxides and hydroxides, r²SCAN's median miss was 20%, which misses our bar of 15%, LAK's 20% and HSE06's 18%. r²SCAN's were 20 to 26% too small at three Ga, 43% at the one Zn, and up to 17% too large at three O. With semicore potentials, which we tried afterwards, its median miss was 18%. We found none at In or H, or in a film. Sites with no such form, which can be most of them, give no value. Two sites that lead to one form count once, and a quantity is over those that have it in all its methods. The methods share their atoms, so they can agree on a difference that is only the sample's scatter."], "members": [{"member": "In:Ga:Zn = 2:2:1, cooled at 10 K/ps", "note": "Over 7 values, with a standard error of about 5.7. In 3, the form leaves a lasting rearrangement of the film. In 7, the form is of a sort that usually isn't the lowest at this charge."}, {"member": "In:Ga:Zn = 1:1:1, cooled at 10 K/ps", "note": "Over 31 values, with a standard error of about 1.2. In 31, the form is of a sort that usually isn't the lowest at this charge. In 9, the form leaves a lasting rearrangement of the film. In 2, the form lies over another that a wider search found at its site.", "r²SCAN": 20.0, "LAK": 20.4, "HSE06": 20.6}, {"member": "In:Ga:Zn = 1:1:2, cooled at 30 K/ps", "note": "Over 22 values, with a standard error of about 2.0. In 22, the form is of a sort that usually isn't the lowest at this charge. In 8, the form leaves a lasting rearrangement of the film. In 1, the form lies over another that a wider search found at its site."}, {"member": "In:Ga:Zn = 1:1:4, cooled at 10 K/ps", "note": "Over 17 values, with a standard error of about 2.0. In 17, the form is of a sort that usually isn't the lowest at this charge. In 4, the form leaves a lasting rearrangement of the film.", "r²SCAN": 19.6, "LAK": 20.0, "HSE06": 20.3}]}]}